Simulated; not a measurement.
{"formula": "CsBeUN3", "space_group": "P2_1/m", "property": "orbital make-up of the electronic states", "method": {"name": "r²SCAN, with Löwdin's projections of the states", "program": "our DFT code", "known_error": "In our tests on 61 crystals, our DFT code and VASP agreed within 0.05 eV on a centre and 1 point on a share nine times in ten, but another choice of orbitals often changes a share by 10 to 60% of itself, and typically moves a centre by 0.1 eV, or by 0.3 for an early metal's d and 0.7 for a metal's p."}, "notes": ["Our DFT code projects the states on free atoms' orbitals, made orthogonal by Löwdin's method, and our own script averages over energy, so counts and shares are approximate.", "A shell's centre is the mean energy of the middle 80% of its filled states, over all its element's atoms, and its marks are the means around their 10% and 90% points. Its count includes its share of the bonds, so a formally empty shell has one too.", "What a shell has below the lowest energy that is counted, as in the 2s bands of N, O and F, is left out, so its count can be short.", "Energies are from the valence-band top, and states are counted down to −12 eV, or −17 for Cs 5p. A shell may have gaps between its marks, so its centre is a mean and needn't be a level. Weight in a distant band can pull a mark far out, and the centre too.", "In reality the 5f states of U are much changed by spin–orbit coupling and by correlation, which are left out, so their figures are only a rough guide.", "The shares of the highest filled and the lowest empty state are means over any states that are degenerate with them. Those within 0.3 eV can differ, since a flatter band nearby can outweigh that state.", "The rest of the states lies in shells that aren't named, such as most elements' outer s, or in no orbital, as between the atoms. Most metals' empty p shells aren't projected on, so their neighbours' counts and shares take in part of that weight.", "The empty d shell of Cs isn't projected on, so the other atoms' shares take in part of that weight.", "The d shell of U is wide enough to take in part of the neighbours' states, so its weight in the filled states can be too high.", "These states are calculated without spin–orbit coupling, which would split Cs 5p.", "The remaining notes are on the crystal's structure and ground state.", "In our tests against measurement, r²SCAN bound U₂N₃ too strongly, by 0.12 to 0.15 eV per atom, though it had UN's formation energy right.", "The gap in r²SCAN is typically 20 to 30% too narrow, by our tests.", "With spin–orbit coupling a gap in r²SCAN is usually too narrow, so it needn't be nearer the real one than the gap without."], "structure": {"cell": {"a": 8.078, "b": 3.483, "c": 8.175, "beta": 114.52}, "sites": [["Cs", "2e", 0.2308, 0.25, 0.2737], ["Be", "2e", 0.9023, 0.25, 0.4343], ["U", "2e", 0.3397, 0.25, 0.8162], ["N", "2e", 0.059, 0.25, 0.6463], ["N", "2e", 0.6336, 0.25, 0.0026], ["N", "2e", 0.6691, 0.25, 0.3455]], "relaxed_in": "r²SCAN", "starting_structure": "a calculated one from the Alexandria database"}, "values": {"filled_shells": {"Cs 5p": {"electrons_per_atom": 5.9, "centre_eV": -8.47, "lower_mark_eV": -9.3, "upper_mark_eV": -7.6}, "U 6d": {"electrons_per_atom": 2.0, "centre_eV": -3.01, "lower_mark_eV": -6.1, "upper_mark_eV": -1.1}, "U 5f": {"electrons_per_atom": 2.6, "centre_eV": -1.41, "lower_mark_eV": -3.5, "upper_mark_eV": -0.5}, "N 2p": {"electrons_per_atom": 3.9, "centre_eV": -2.03, "lower_mark_eV": -4.0, "upper_mark_eV": -0.5}}, "shares_within_0.3_eV_of_the_valence_band_top_percent": {"N 2p": 79, "U 5f": 12, "U 6d": 2, "the rest": 6}, "shares_within_0.3_eV_of_the_conduction_band_bottom_percent": {"U 5f": 93, "N 2p": 3, "the rest": 4}, "shares_of_the_highest_filled_state_percent": {"N 2p": 80, "U 5f": 15, "the rest": 5}, "shares_of_the_lowest_empty_state_percent": {"U 5f": 90, "N 2p": 1, "the rest": 8}}, "ground_state": {"method": "r²SCAN", "program": "our DFT code", "energy_above_hull_meV_per_atom": 25, "magnetic_order": "none"}, "notes_on_the_results": {"notes": ["The highest energy at which Cs 5p holds most of the states is −7.30 eV, and the next band begins 2.25 eV above that."]}, "run_times": {"this_property": ["Our DFT code, r²SCAN single point with density of states (12 atoms, 112 k-points, 1,024-point k-mesh for the density of states): 35 s on 16 vCPUs (Intel Xeon)."]}}